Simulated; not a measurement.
{"formula": "HgSO4", "space_group": "Pmn2_1", "property": "relaxed structure and ground state", "method": {"name": "PBEsol", "program": "VASP 6.6.1", "in_general": "The crystal is relaxed with density functional theory in VASP, a plane-wave PAW code, using PBEsol, a GGA functional, with spin. DFT starts from a learned potential's guess (PET-MAD or PET-OMat) where that lies near the starting structure, and from the starting structure too where the guess goes far. A few collinear magnetic orders are tried wherever a moment survives, and the relaxation keeps the starting symmetry unless such an order lowers it. All this is at 0 K, for perfectly ordered crystals, without zero-point energy, spin–orbit coupling, a Hubbard U or long-range dispersion forces. VASP gives the energies, forces and stresses, and our own optimiser moves the atoms and the cell, with the stress corrected for the finite cutoff."}, "values": {"volume_Å3_per_atom": 12.85, "density_g_per_cm3": 6.39, "formation_energy_eV_per_atom": -1.093, "band_gap_eV": 1.45, "least_direct_gap_eV": 1.85, "magnetic_order": "none"}, "structure": {"cell": {"a": 6.571, "b": 4.819, "c": 4.869}, "sites": [["Hg", "2a", 0, 0.1803, 0], ["S", "2a", 0, 0.6798, 0.4895], ["O", "2a", 0, 0.3768, 0.432], ["O", "2a", 0, 0.7149, 0.7918], ["O", "4b", 0.1791, 0.82, 0.3564]], "relaxed_in": "PBEsol", "starting_structure": "a measured one from the Crystallography Open Database", "before_relaxation": {"space_group": "Pmn2_1", "cell": {"a": 6.572, "b": 4.778, "c": 4.812}, "sites": [["Hg", "2a", 0, 0.1724, 0], ["S", "2a", 0, 0.6745, 0.4944], ["O", "2a", 0, 0.3709, 0.432], ["O", "2a", 0, 0.7124, 0.7893], ["O", "4b", 0.1791, 0.8104, 0.3561]]}}, "measured": ["Measured at an unlisted temperature: a = 6.572 Å, b = 4.778 Å and c = 4.812 Å (Zeitschrift für Kristallographie 153, 121, 1980; COD 8103528). The relaxed volume is 2.0% larger. In the measured cell, the relaxed fractional coordinates put every atom within 0.05 Å of its measured place."], "notes_on_the_results": {"notes": ["Relaxed HgSO₄: space group Pmn2_1, 12 atoms in the primitive cell, 12.85 Å³ per atom, 6.39 g/cm³", "Neighbours: Hg has 7 O at 2.22 to 2.77 Å [1 more O at 2.92 Å]. S has 4 O (1 at 1.48, 1 at 1.49 and 2 at 1.50 Å). O1 has 1 S at 1.49 Å and 1 Hg at 2.31 Å (S–O–Hg 125°). O2 has 1 S at 1.48 Å and 2 Hg at 2.46 and 2.77 Å. O3 has 1 S at 1.50 Å and 2 Hg at 2.22 and 2.72 Å.", "Formation energy: −1.093 eV per atom, from solid Hg (space group R-3m), orthorhombic S₈ (space group Fddd) and O₂ molecules.", "Magnetism: no moments survive from a start with parallel spins.", "Band gap (PBEsol): 1.45 eV, indirect, from the zone-boundary point k = (0.5, 0, 0.5) to Γ. The least direct gap is 1.85 eV, at Γ. Here k is in the reciprocal axes of the conventional cell."]}, "run_times": {"this_calculation": ["VASP, PBEsol single point (12 atoms, 36 k-points, spin-polarised, light settings): 35 s on 16 vCPUs (AMD EPYC).", "The learned potential PET-OMat, finite-difference Hessian to precondition DFT's relaxation, 3 runs (12 atoms): 8 to 10 s each on 4 vCPUs (AMD EPYC), summing to 27 s.", "VASP, PBEsol relaxation, 3 runs (12 atoms): from 48 s (36 k-points, 3 steps) to 1.8 min (144 k-points, 3 steps) on 16 vCPUs (AMD EPYC), summing to 4.3 min.", "VASP, PBEsol single point with band energies (12 atoms, 72 k-points, bands at 148 k-points): 85 s on 16 vCPUs (AMD EPYC).", "Together these used 1.7 vCPU-hours."]}}